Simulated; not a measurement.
{"formula": "LiAlSi2O6", "space_group": "C2/c", "property": "point defect", "of": {"defect": "O vacancy", "site": ["O", "8f", 0.1348, 0.2673, 0.6997]}, "method": {"name": "r²SCAN supercell at one k-point, searched from several starting structures in PBEsol, corrected for its size, and set against HSE06's band edges", "program": "VASP 6.6.1, with our DFT code for the band edges and the permittivity, and pydefect 0.10.1 for the correction", "known_error": "Seven anion vacancies' levels were 0.6 eV from measured ones on average; formation energies were 0.5 eV off for Schottky and Frenkel pairs, nearly all in halides, and a like calculation of neutral oxygen vacancies was 0.8 eV off."}, "notes": ["The remaining notes are on the crystal's structure and ground state.", "The gap in r²SCAN is typically 20 to 30% too narrow, by our tests."], "caution": "Some of these results are doubtful; see the notes after them.", "structure": {"cell": {"a": 9.495, "b": 8.388, "c": 5.221, "beta": 110.42}, "sites": [["Li", "4e", 0, 0.2284, 0.25], ["Al", "4e", 0, 0.5929, 0.25], ["Si", "8f", 0.2061, 0.0937, 0.7416], ["O", "8f", 0.1095, 0.4171, 0.1416], ["O", "8f", 0.1348, 0.2673, 0.6997], ["O", "8f", 0.1441, 0.0158, 0.4367]], "relaxed_in": "r²SCAN", "starting_structure": "a measured one from the Crystallography Open Database"}, "values": {"host_band_gap_eV": 7.54, "stable_charges": [2, 0], "further_charges_may_be_stable": true, "transition_levels": [{"charges": "+2/0", "above_valence_band_eV": 3.81, "below_conduction_band_eV": 3.73}], "formation_energy_with_fermi_level_at_valence_band_top_eV": {"+2": -5.98, "+1": -1.63, "0": 1.63}, "formation_energy_with_fermi_level_in_mid_gap_eV": 1.56, "growth_for_these_energies": {"favours_the_defect": "most", "chemical_potentials_from_elements_at_0_K_eV": {"O": -4.53}, "in_equilibrium_with": ["the phases into which the crystal would decompose, in its place", "elemental Si", "solid SiO₂ from the Materials Project"]}, "opposite_growth": {"chemical_potentials_from_elements_at_0_K_eV": {"O": -1.1}, "in_equilibrium_with": ["the phases into which the crystal would decompose, in its place", "O₂ gas at 1000 K and 1 bar"], "adds_to_formation_energy_eV": 3.43}}, "ground_state": {"method": "r²SCAN", "program": "our DFT code", "energy_above_hull_meV_per_atom": 7, "magnetic_order": "none"}, "notes_on_the_results": {"notes": ["Charges from +2 to 0 were calculated, in a supercell of 80 atoms whose images lie 9.5 Å apart. There, at one mean-value k-point, away from Γ, VASP relaxed ten defect structures with PBEsol, and then, with r²SCAN, the best at each charge that the defect held. A relaxation stops, often at its first step in the second functional, once it is predicted to gain under 4 meV more in the first or 8 meV in the second, and that gain is counted. One that runs out of steps may have up to 50 meV left. The size correction (after Kumagai and Oba) uses a static permittivity of 7.0 to 13.4 by axis. Of three sites it is on the one that is lowest at a charge of +2, by 0.35 and 1.14 eV in PBEsol. Its other charges were started only there, and on another site its levels may differ.", "Aligned by the mean electrostatic potential, HSE06's valence-band top lies 0.88 eV below r²SCAN's, and its conduction-band bottom 0.20 eV above r²SCAN's, whose gap is 6.46 eV with the supercell's settings. Unless it is said below, a deep level stays put while those edges move, so its depth changes by that edge's shift.", "The level (+2/0) takes more than one electron at once (negative U), and there the charge +1 lies 0.54 eV higher.", "At a charge of +2, one Si atom nearby moves 1.0 Å away from the site, and then has 4 O at 1.59 to 1.71 Å. At a charge of 0, its nearest Si (at first 1.59 Å away) moves about 0.3 Å inwards, and its nearest Al (at first 1.82 Å away) moves about 0.05 Å inwards.", "These energies put the crystal 7 meV per atom above its competing phases of other formulas, which is within the functional's error, so it is taken as level with them, which narrows the chemical potentials' range or fixes them.", "No run was made at a negative charge, since the search stops where PBEsol shows no level of the defect's own for more electrons, so such a state isn't ruled out.", "O₂ is taken as no richer than at 1000 K and 1 bar, and all else is at 0 K. With the Fermi level less than 2.99 eV above the valence-band top its energy is below zero, so it would form until it had pushed the Fermi level back.", "Only the nearest neighbours are listed, so longer bonds may be left out. HSE06 often makes so wide a gap too narrow, by a few tenths of an eV or, in the widest, by over 2 eV, so levels may lie further from one edge or both than is given, and one just inside the true gap may be missed. The edges' error also passes into the formation energies of charged states, and of those with a shallow or localised carrier."]}, "run_times": {"this_property": ["Our DFT code, r²SCAN single point (20 atoms, 48 k-points): 7 s on 4 vCPUs (AMD EPYC).", "Our DFT code, HSE06 single point with band energies (20 atoms, 30 k-points, bands at 1 k-point): 32 s on 16 vCPUs (AMD EPYC).", "Our DFT code, r²SCAN single point with band energies (20 atoms, 96 k-points, bands at 4 k-points): 13 s on 4 vCPUs (AMD EPYC).", "Our DFT code, r²SCAN DFPT Γ-point phonons, permittivity and Born charges with their ground state (20 atoms, 48 k-points, further k-points of its own for the field's response): 26 s on 16 vCPUs (AMD EPYC).", "pydefect, finite-size charge corrections, 8 runs: 2 to 3 s each on 4 vCPUs, summing to 18 s.", "Its runs, timed or not, include those on the perfect crystal, and any on an element, but not those behind its hull of competing phases."]}}